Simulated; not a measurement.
{"formula": "KPuBr6", "space_group": "R-3", "property": "magnetic ground state among collinear orders", "method": {"name": "r²SCAN+U (U = 1 eV on Pu)", "program": "dft", "known_error": "Our tests don't give its error for the magnetic order of a compound of Np or Pu, and it can choose the wrong order, or give one to a crystal that really has none."}, "notes": ["The moments are spins alone, and a site's is that within a sphere whose radius is about 0.4 of its atom's shortest bond.", "The values with spin–orbit coupling rest on a further run, with no atom moved and the spins started along c. All the others leave it out. A small change in an actinide's spin doesn't show that the coupling matters little.", "The moments on plutonium are the spins alone, without the orbital moment, which opposes the spin and is usually as large or larger. The real moments on plutonium, and their order, may be quite different, or they may vanish."], "caution": "Some of these results are doubtful; see the notes after them.", "values": {"magnetic_order": "antiferromagnetic", "kind_of_order_is_decided_in_this_method": true, "net_moment_μB_per_formula_unit": 0.0, "site_moments_μB": {"Pu": [3.72, -3.72], "Br": [0.12, -0.12]}, "with_spin_orbit": {"sizes_of_spin_moments_μB": {"Pu": 3.44}}, "without_it_on_the_same_k_points": {"sizes_of_spin_moments_μB": {"Pu": 3.72}}, "list_of_orders": [{"order": "the ground state's order (spins opposed in 2/3 of the Pu–Pu pairs at 7.23 Å and 2/3 at 7.88 Å)", "energy_meV_per_magnetic_atom": -3.0}, {"order": "spins opposed in 2/3 of the Pu–Pu pairs at 7.23 Å and 1/3 at 7.88 Å", "energy_meV_per_magnetic_atom": -3.0}, {"order": "spins opposed in none of the Pu–Pu pairs at 7.23 Å and all at 7.88 Å", "energy_meV_per_magnetic_atom": -0.6}, {"order": "parallel spins", "energy_meV_per_magnetic_atom": 0}]}, "structure": {"cell": {"a": 7.232, "c": 20.063}, "sites": [["K", "3a", 0, 0, 0], ["Pu", "3b", 0, 0, 0.5], ["Br", "18f", 0.0046, 0.393, 0.0896]], "relaxed_in": "r²SCAN+U (U = 1 eV on Pu)", "starting_structure": "a calculated one from the Alexandria database"}, "ground_state": {"method": "r²SCAN+U", "program": "dft", "energy_above_hull_meV_per_atom": 107}, "notes_on_the_results": {"notes": ["By their coarse meshes of k-points, the list's energies can be several meV off.", "Spins are opposed in 2/3 of the Pu–Pu pairs at 7.23 Å and in 2/3 at 7.88 Å. The spins form alternating (012) layers, 5.3 Å apart. With its spins parallel, the net moment is 3.00 μB per formula unit, which counts the spin outside the spheres too.", "This is the lowest state found from four collinear starts. The list's distances and energies, per Pu, are from rougher runs with fewer k-points, on the structure relaxed from parallel spins. With the full k-points, and relaxed only where that promised a gain, this state lies 3.0 meV per Pu below parallel spins. Relaxing this order promised next to no gain, so its structure is the one to which the parallel start relaxed.", "The electrons with a U may settle in several states, and this is the lowest that a search found in this cell."]}}